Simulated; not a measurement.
{"formula": "YAl2", "space_group": "Fd-3m", "property": "the elastic constants, and the bulk, shear and Young's moduli, in a hybrid", "method": {"name": "small strains in a hybrid, starting from the crystal as relaxed in PBE0", "program": "dft", "run_in": "PBE0", "as_run": ["The DFT code strained the relaxed crystal in PBE0. Its stresses are corrected for a coarse k-mesh by runs of r²SCAN. r²SCAN has next to no gap there, so that correction is rough. With unscreened exchange a metal's shear constants may be further off."], "in_general": "The crystal is strained slightly along each independent direction, in the hybrid that relaxed it and its own magnetic order. Each cell's atoms are relaxed on a coarse k-mesh, and r²SCAN's change of stress on a fine one corrects for that, except in a magnetic or correlated insulator, or where a strain nearly closes r²SCAN's gap. The moduli are Hill's means at 0 K. The DFT code relaxes the crystal and each strained cell's atoms, and gives the stresses. Our own scripts combine them and fit the constants.", "caveats": ["Those differ slightly, which adds to the error of any difference between the runs, and can by itself fail a check."]}, "caution": "Some of these results are doubtful; see the notes after them.", "values": {"bulk_modulus_in_GPa": 86, "shear_modulus_in_GPa": 73, "Young's_modulus_in_GPa": 171}, "structure": {"origin_choice": 2, "cell": {"a": 7.855}, "sites": [["Y", "8a", 0.125, 0.125, 0.125], ["Al", "16d", 0.5, 0.5, 0.5]], "relaxed_in": "PBE0", "starting_structure": "a calculated one from the Materials Project"}, "notes_on_the_results": {"notes": ["The DFT code strained the relaxed crystal in PBE0. Its stresses are corrected for a coarse k-mesh by runs of r²SCAN. r²SCAN has next to no gap there, so that correction is rough. With unscreened exchange a metal's shear constants may be further off.", "Elastic constants in GPa (atoms relaxed under strains of about 2%): C₁₁ = 193, C₁₂ = 32.3, C₄₄ = 69.1.", "A polycrystal, by Hill's mean: bulk modulus 85.9 GPa, shear modulus 73.4 GPa, Young's modulus 171 GPa, Poisson's ratio 0.17.", "With 216 k-points on the coarse mesh in place of 125, the bulk and shear moduli are 85.9 and 66.3 GPa, and single strains' stiffnesses move by up to 16%.", "Held at the hybrid's lattice and not its own, and with its atoms relaxed, r²SCAN gives a bulk modulus of 85.6 GPa and a shear modulus of 68.5 GPa."], "on_the_method": {"caveats": ["With 216 k-points on the coarse mesh in place of 125, the bulk and shear moduli are 85.9 and 66.3 GPa, and single strains' stiffnesses move by up to 16%."]}}, "run_times": {"this_calculation": ["r²SCAN relaxation in a fixed cell for the elastic constants, 3 runs (6 atoms, 12×12×12 k-mesh): from 12 s (1 step) to 38 s (3 steps) on 16 vCPUs, summing to 67 s.", "PBE0 relaxation in a fixed cell for the elastic constants, 2 runs (6 atoms, 5×5×5 k-mesh, 3 steps): 98 s to 2.7 min each on 16 vCPUs (Intel Xeon).", "r²SCAN single point for the elastic constants, 4 runs (6 atoms): from 7 s (5×5×5 k-mesh) to 8 s (6×6×6 k-mesh) on 4 vCPUs (Intel Xeon), summing to 29 s.", "r²SCAN single point for the elastic constants, 2 runs (6 atoms, 12×12×12 k-mesh): 10 to 11 s each on 16 vCPUs (Intel Xeon).", "PBE0 single point for the elastic constants, 2 runs (6 atoms, 6×6×6 k-mesh): 62 s to 2.1 min each on 16 vCPUs (Intel Xeon).", "Together these used 2.4 vCPU-hours."]}}